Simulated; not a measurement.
{"material": "amorphous Al₅₇Bi₄₃ oxide", "nominal_atomic_percent": {"Al": 22.8, "Bi": 17.2, "O": 60.0}, "how_its_cells_were_made": "The learned potential PET-MAD-S 1.6 cooled 6 melts of about 100 atoms (starting temperature 3400 to 4100 K) at 75 to 90 K/ps, with its pressure corrected to DFT's, to 45% of their starting temperature, and then to 300 K in a few ps. VASP, in r²SCAN+rVV10 without spin, then relaxed each glass's atoms and volume at 0 K. Springs kept the hot anions from pairing. So fast a quench leaves more disorder than a real glass has, and the composition may really crystallise or unmix.", "cell": "Number 2 of 6. One cell's values scatter about the glass's.", "atoms_in_the_cell": {"Al": 23, "Bi": 17, "O": 60}, "structure": {"method": "A learned potential's quench, last relaxed in r²SCAN+rVV10 by our DFT code.", "cubic_cell_side_angstrom": 11.296, "positions_angstrom": {"Al": [[2.14, 2.26, 10.2], [5.72, 6.78, 1.18], [11.06, 3.7, 5.28], [9.69, 5.6, 9.36], [0.4, 6.56, 3.76], [0.88, 9.14, 0.79], [4.92, 5.28, 3.69], [2.81, 6.64, 8.25], [6.82, 0.33, 7.44], [3.48, 8.1, 10.93], [2.82, 10.85, 11.03], [5.2, 6.96, 6.24], [8.86, 2.19, 6.0], [1.11, 1.14, 1.57], [9.89, 8.53, 5.47], [7.32, 4.25, 2.19], [8.12, 8.91, 7.77], [1.75, 3.84, 7.69], [0.28, 6.33, 6.82], [10.58, 4.77, 2.39], [3.37, 10.82, 2.79], [3.19, 7.75, 2.64], [8.73, 10.88, 9.8]], "Bi": [[1.28, 5.26, 11.01], [8.05, 5.91, 5.3], [10.15, 2.59, 0.29], [9.26, 7.88, 0.82], [9.83, 10.91, 3.34], [6.6, 9.42, 4.7], [6.46, 10.24, 0.78], [6.55, 1.34, 3.59], [7.44, 2.91, 9.15], [5.17, 3.76, 6.53], [0.37, 8.66, 9.02], [6.37, 6.32, 9.22], [11.28, 0.71, 8.17], [2.67, 2.1, 4.56], [4.21, 2.7, 1.37], [4.34, 9.93, 7.9], [1.93, 9.35, 5.47]], "O": [[6.65, 8.27, 1.44], [4.71, 8.73, 6.16], [9.29, 3.78, 5.41], [0.69, 2.26, 4.95], [8.73, 6.68, 10.37], [8.48, 1.17, 4.64], [2.44, 7.73, 9.56], [6.44, 7.38, 4.9], [7.56, 11.05, 2.55], [7.19, 0.14, 9.14], [4.21, 3.75, 3.21], [10.25, 1.93, 6.98], [6.6, 5.31, 1.03], [1.95, 7.23, 3.69], [4.68, 0.63, 2.33], [9.81, 0.98, 9.72], [6.73, 8.28, 8.59], [5.15, 0.32, 6.96], [5.59, 3.71, 8.6], [4.11, 9.71, 10.95], [8.45, 4.62, 8.56], [2.09, 5.15, 8.79], [2.13, 10.91, 1.46], [11.16, 8.02, 11.02], [0.81, 1.64, 11.19], [10.7, 6.53, 2.29], [7.47, 1.99, 7.13], [6.57, 5.72, 6.81], [3.13, 3.43, 6.74], [9.42, 9.69, 8.7], [10.8, 4.45, 10.12], [8.46, 10.02, 0.01], [3.98, 9.24, 3.04], [6.68, 4.86, 3.77], [10.93, 9.49, 1.96], [0.14, 4.79, 3.94], [0.5, 4.59, 6.64], [2.68, 3.7, 11.01], [1.33, 2.41, 8.64], [2.43, 11.23, 4.24], [2.33, 10.3, 7.32], [9.03, 4.12, 2.12], [10.91, 7.04, 5.29], [1.76, 7.26, 6.98], [3.35, 1.07, 10.45], [4.5, 6.65, 7.9], [4.4, 5.64, 5.32], [8.84, 7.81, 6.65], [4.51, 6.55, 2.49], [10.75, 6.6, 8.34], [6.73, 2.6, 1.95], [2.37, 8.07, 1.06], [8.76, 8.98, 4.19], [2.33, 2.11, 2.36], [10.72, 1.24, 2.02], [0.29, 3.95, 1.24], [11.09, 9.79, 5.67], [4.8, 6.98, 10.99], [7.49, 10.18, 6.64], [1.3, 10.07, 10.57]]}}, "density": {"method": "The volume that VASP's r²SCAN+rVV10 gave after the learned potential's quench.", "known_error": "It was 4% from the measured density (root mean square) in 45 oxide glasses and dense films.", "g_per_cm3": 5.91}, "thermal_conductivity": {"method": "Calculated by the harmonic theory of Allen and Feldman, in r²SCAN+rVV10 without spin, by our plane-wave PAW DFT code. That relaxed the cell's atoms again at its volume, to 0.003 eV/Å, and found its force constants by perturbation theory, at 500 eV and Γ. They were interpolated to 4×4×4 wavevectors, with the long-ranged forces of the Born charges. A mode's diffusivity sums its couplings to the others by the heat flux, and we gave that sum's delta function a Gaussian's standard deviation of 1.1 meV, which is four spacings of the lower half of the modes. The modes have Bose–Einstein statistics, and the structure is frozen at every temperature. Anharmonicity, the long free paths of sound waves, any electrons' heat and a film's interfaces are left out.", "known_error": "It usually reads low, and it failed its check on films. For about 55 bulk oxide glasses at room temperature, it gave a median 0.8 of the measured value, and 0.65 to 1.1 for eight in ten. About a quarter of those were measured as diffusivities, which we multiplied by our own heat capacities. For 19 oxide and nitride films the median was 0.8 too, but that range was 0.5 to 1.6, and it predicted the changes between one laboratory's films no better than assuming none. In–Zn and In–Ga–Zn oxides read 0.45 to 0.75, and no oxide of Hf or Zr could be checked. Other temperatures are nearly unchecked, and the cold values can be much lower still, as Si₃N₄'s was at 100 K.", "at_300_k_w_per_m_k": 0.629, "along_x_y_and_z_at_300_k_w_per_m_k": [0.641, 0.629, 0.618], "by_temperature_w_per_m_k": {"100 K": 0.311, "150 K": 0.431, "200 K": 0.519, "250 K": 0.583, "300 K": 0.629, "400 K": 0.689, "500 K": 0.723, "600 K": 0.744}}, "dielectric_response": {"method": "Perturbation theory in r²SCAN+rVV10 by our DFT code, on a shifted 2×2×2 mesh, with the ions' part from the harmonic modes at Γ. One soft mode can dominate that part in a cell.", "known_error": "These weren't themselves checked against measurements. In 356 oxide cells both constants were a median 2% above those of a method in VASP, whose static constant erred by about 25% against measured oxides. That one was 1.6 to 1.8 times too high for five of nine films with much La or Zr, and only 0.4 to 0.6 of the four highest measured constants, those of Nb₂O₅, SrTa₂O₆, LaLuO₃ and a bismuth borate.", "electronic_dielectric_constant": 3.85, "static_dielectric_constant": 15.4, "mean_born_charges_e": {"Al": 2.76, "Bi": 3.78, "O": -2.13}}, "run_times": ["r²SCAN+rVV10 relaxation, perturbation theory with a field and Allen–Feldman sums in our DFT code (100 atoms): 487 s on 16 vCPUs (AMD EPYC)."]}